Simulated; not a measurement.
{"formula": "Sc3ZrAl2", "space_group": "P4/mmm", "property": "optical response and colour of a metal", "method": {"name": "r²SCAN", "program": "dft", "known_error": "In our tests on 21 metals, its reflectance near 633 nm missed the measured one by 4 percentage points in the median, but by 19 to 28 in copper, TiN and AuAl₂, and in an earlier test by 38 in VN."}, "notes": ["The spectrum is that of independent particles, without local fields or spin–orbit coupling. The free electrons' damping isn't calculated, but taken as 0.1 eV. The transitions between bands are smeared by 0.1 eV, and their lifetimes, which would smooth peaks and dips, are left out.", "A reflectance is a flat surface's at normal incidence, and the colour is that of its mirror reflection in daylight. They and ε are means over polarisations. The film is free-standing and has that mean ε, and the sunlight is AM1.5G. The sphere is far smaller than the wavelength, and a value for a range is a mean over photon energy.", "The lowest plasmon is taken as the first energy at which ε₁ rises through zero with an ε₂ under 2, or under 5 if that zero is sharp. The strongest peak of energy loss can lie far higher. Over 8 eV ε₁ often grazes zero, so the plasmon can be many eV wide, and another zero could have counted. Its energy hasn't been tested against measurement."], "structure": {"cell": {"a": 3.313, "c": 11.394}, "sites": [["Sc", "1a", 0, 0, 0], ["Sc", "2g", 0, 0, 0.3126], ["Zr", "1d", 0.5, 0.5, 0.5], ["Al", "2h", 0.5, 0.5, 0.1561]], "relaxed_in": "r²SCAN", "starting_structure": "a calculated one from the Alexandria database"}, "values": {"unscreened_plasma_energy_of_free_electrons_eV": 3.4, "least_unscreened_plasma_energy_over_polarisations_eV": 1.93, "polarisation_of_plasmon_and_onset": "across c", "lowest_plasmon_eV": 14.57, "interband_onset_eV": null, "reflectance_percent": {"450 nm": 55, "550 nm": 56, "633 nm": 57, "650 nm": 57}, "permittivity_at_633_nm": {"ε1": -1.0, "ε2": 24}, "interband_ε2": {"0.5 eV": 43, "0.75 eV": 34, "1 eV": 34, "1.25 eV": 29, "1.5 eV": 24, "2 eV": 23, "3 eV": 14, "5 eV": 5.5}, "plasmonic_quality_−ε1/ε2_at_633_nm": 0.04, "colour_CIELAB": {"L*": 79, "a*": 2, "b*": 1, "C*": 2}, "sunlight_absorbed_by_an_opaque_piece_percent": 43, "daylight_through_a_10_nm_film_percent": 22, "width_of_hyperbolic_range_eV": 0.0, "absorption_of_a_small_sphere_in_water_um2_per_um3": {"400 to 700 nm": 15, "700 to 1350 nm": 4.9}, "mean_interband_ε2_from_800_to_2500_nm": 32}, "ground_state": {"method": "r²SCAN", "program": "dft", "energy_above_hull_meV_per_atom": 64, "magnetic_order": "none"}, "notes_on_the_results": {"notes": ["The free electrons' plasma energy is 3.40 eV (3.9 across c and 1.9 along c). The plasmon is given for light polarised across c, where the crystal conducts best. That polarisation's ε₁ first rises through zero at 0.82 eV, but with an ε₂ of 31 that is too damped to count as a plasmon. The lowest zero that is sharp, or has little loss, is the plasmon at 14.57 eV.", "Up to 8 eV, the mean ε₂ of the transitions between bands has a local peak of 7.2 at 6.4 eV. For light polarised across c, the ε₂ of the transitions between bands is already over 1 at 0.3 eV, the lowest energy that is looked at, so no onset is given. A clear window, in which it stays under 1 just above the plasmon, is looked for only where the plasmon lies under 5 eV.", "At 633 nm, by axis, ε is 0.60 + 24i across c and −4.3 + 24i along c. Depending on the polarisation, it reflects 56% across c and 60% along c, a contrast of 4 points.", "The absorption of a small sphere of it in water has no strong, clear peak between 0.5 and 5 eV, but rises to 94 μm² per μm³ by 5 eV. The sphere's plasmon needs ε₁ near −3.5 and a small ε₂.", "From 0.3 eV, the lowest energy that is looked at, to 0.82 eV, ε₁ is negative for one polarisation and positive for another, and that is the widest of several such stretches. But to count as hyperbolic it has to be larger in size than ε₂ in both, and no such range is 0.05 eV wide. Within that stretch it comes nearest at 0.42 eV, where ε is −49 + 53i across c and 33 + 63i along c."]}, "run_times": {"this_property": ["r²SCAN single point with independent-particle optics (6 atoms, 486 k-points, 84 bands, k·p interpolation between the k-points): 43 s on 4 vCPUs (AMD EPYC)."]}}